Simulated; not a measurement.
{"formula": "CsICl3", "space_group": "I4/mmm", "property": "relaxed structure and formation energy", "method": {"name": "r²SCAN+rVV10", "program": "dft"}, "notes": ["A learned potential took the relaxation's first steps, and DFT finished it. No distortion of lower symmetry was looked for, except any that an order of spins or orbitals brings, so the crystal may be unstable against one.", "The values with spin–orbit coupling rest on a further run, with no atom moved. All the others leave it out.", "The hull is built from a list of measured and predicted phases of these elements, in the same method. Most of those were relaxed by a learned potential and then loosely by DFT, which in a few left the potential's cell as it was.", "A label such as I1 counts that element's sites, in the structure's order.", "The formation energy is relative to bcc Cs, solid I₂ and Cl₂ molecules.", "Our list of phases has no other structure of this formula, so none was compared.", "The gap of a halide in r²SCAN+rVV10 is typically 25 to 35% too narrow, by our tests.", "With spin–orbit coupling a gap in r²SCAN+rVV10 is usually too narrow, so it needn't be nearer the real one than the gap without."], "structure": {"cell": {"a": 8.156, "c": 11.624}, "sites": [["Cs", "4d", 0, 0.5, 0.25], ["I", "2a", 0, 0, 0], ["I", "2b", 0, 0, 0.5], ["Cl", "4e", 0, 0, 0.2185], ["Cl", "8h", 0.2798, 0.2798, 0]], "relaxed_in": "r²SCAN+rVV10", "before_relaxation": {"source": "a calculated one from the Alexandria database", "space_group": "I4/mmm", "cell": {"a": 8.361, "c": 11.998}, "sites": [["Cs", "4d", 0, 0.5, 0.25], ["I", "2a", 0, 0, 0], ["I", "2b", 0, 0, 0.5], ["Cl", "4e", 0, 0, 0.2135], ["Cl", "8h", 0.2835, 0.2835, 0]]}}, "values": {"formation_energy_eV_per_atom": -1.121, "energy_above_hull_meV_per_atom": 94, "cohesive_energy_eV_per_atom": 2.35, "band_gap_eV": 1.85, "gap_is_direct": true, "least_direct_gap_eV": 1.85, "density_g_per_cm3": 3.15, "volume_Å3_per_atom": 38.66, "magnetic_order": "none", "formation_energy_with_spin_orbit_eV_per_atom": -1.124, "band_gap_with_spin_orbit_eV": 1.46, "least_direct_gap_with_spin_orbit_eV": 1.46, "dimensions_of_bonding": 3, "is_polar": false, "nearest_neighbours_Å": {"I–Cl": 2.54, "Cs–Cl": 4.09}, "neighbours": {"Cs": "12 Cl (4 at 4.09 and 8 at 4.11 Å) [CsCl₁₂ cuboctahedron]", "I1": "2 Cl at 2.54 Å (180° apart)", "I2": "4 Cl at 2.54 Å [ICl₄ square]", "Cl1": "1 I at 2.54 Å and 4 Cs at 4.09 Å", "Cl2": "1 I at 2.54 Å and 4 Cs at 4.11 Å"}, "lowest_mixture_of_other_formulas": [{"formula": "CsICl4", "space_group": "C2/c", "share_of_atoms": 0.6, "formation_energy_eV_per_atom": -1.102, "structure_is_from": "Alexandria"}, {"formula": "CsICl2", "space_group": "R-3m", "share_of_atoms": 0.4, "formation_energy_eV_per_atom": -1.385, "structure_is_from": "the Materials Project"}], "energy_above_that_mixture_meV_per_atom": 94}, "notes_on_the_results": {"notes": ["No moments survive from a start with parallel spins.", "The band gap is direct, at a point near k = (0.51, 0, 0.1). The conduction bands are as low at the zone-boundary point k = (0.5, 0, 0.5), to within 0.01 eV. Here k is in the reciprocal axes of the conventional cell."], "on_the_method": {"known_error": "On compounds with a large volume per atom in our tests, it missed measured formation enthalpies by 0.06 eV per atom and volumes by 1.7% on average. Its competing phases and elements may have used any of our builds. Put on one zero, their energies agreed within 0.13 meV per atom in nine of ten, but about one magnetic run in fifty ended in another state."}}, "run_times": {"relaxation_and_ground_state": ["The learned potential PET-MAD, first guess at the structure, which DFT may not use (10 atoms): 16 s on 4 vCPUs (Intel Xeon).", "r²SCAN+rVV10 single point, 2 runs (10 atoms): 6 s (16 k-points) and 13 s (3×3×3 k-mesh, spin-polarised) on 4 vCPUs (Intel Xeon).", "r²SCAN+rVV10 relaxation (10 atoms, 3×3×3 k-mesh, 7 steps): 7 s on 4 vCPUs (AMD EPYC).", "r²SCAN+rVV10 relaxation (10 atoms, 5×5×5 k-mesh, 5 steps): 8 s on 16 vCPUs (Intel Xeon).", "r²SCAN+rVV10 single point with band energies (10 atoms, 3×3×3 k-mesh, bands at 37 k-points): 15 s on 4 vCPUs (Intel Xeon).", "r²SCAN+rVV10 single point with band energies, 2 runs (10 atoms, 3×3×3 k-mesh): 7 s (bands at 47 k-points) and 9 s (bands at 42 k-points) on 16 vCPUs (Intel Xeon).", "r²SCAN+rVV10+SOC single point with band energies, 2 runs (10 atoms, 16 k-points): 9 s (with a search for the band edges over many further k-points) and 11 s (bands at 9 k-points) on 16 vCPUs (Intel Xeon).", "Together these used 16 vCPU-minutes."]}}